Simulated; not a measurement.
{"defect": "N in place of O", "passivant": "H", "place": "2.3 Å into the ZnO from interface 1, ZnO(11-20) under amorphous Al₂O₃", "stack": "amorphous Al₂O₃ on ZnO(11-20)", "series": ["H beside an impurity on one O site of ZnO (at O110) in a stack of amorphous Al₂O₃ on ZnO(11-20), by the impurity"], "model": "The clean cell has 253 atoms and is 11.2 × 10.4 Å in the plane. It repeats 13 Å of ZnO and 12 Å of amorphous Al₂O₃, with no vacuum. The periodic stack has 13 Å of ZnO(11-20), at its own lattice, and 12 Å of amorphous Al₂O₃, with two abrupt interfaces and no hydrogen. The glass was melted and quenched between the crystal's faces, with springs to keep the crystal whole, on the learned potential NEP89, and then annealed on the learned potential PET-MAD, while a restraint kept the layers from polarising along the normal. This one was chosen from 8 that r²SCAN relaxed, by their energies, gaps, built-in fields and odd coordinations. r²SCAN aged it by keeping whichever of 210 local disturbances lowered it without ordering the glass further, and relaxed its atoms and its period. One that lowered it by 0.3 eV, at rough settings, wasn't kept. It is one model of many possible local structures. The disorder of so small a cell leaves a built-in field of about 0.7 V/nm in the film, in HSE06, which shifts its levels with depth.", "method": "Plane-wave PAW DFT in our DFT code, with waves that fade out about a cutoff of 510 eV and end at 561, the one k-point (¼, ¼, ¼) and 0.01 eV of Gaussian smearing. The meta-GGA r²SCAN and the screened hybrid HSE06 each relaxed all the atoms, at a fixed lattice. The learned potential PET-MAD, which knows no charge, relaxed 52 starts of the bare defect and 80 with the passivant, and proposed their forms. Rough neutral single points, and then the relaxed states' orbitals, suggested which charges could be stable with the Fermi level between about 0.0 and 2.8 eV on HSE06's scale below. No charge past ±4 was tried, nor past ±2 in a cell that differs from the clean one only by an O atom or an added H. This case is an exception, as its search went on to +6. r²SCAN relaxed the likeliest forms, and any that were built by rule, with the charge +5, +4, +3, +2, +1, 0 or −1 when bare and +4, +3, +2, +1 or 0 with the passivant. In each charge that the bare defect or the passivated one held, it also relaxed any new form among the lowest two that another learned potential found from those forms and 32 or more distortions. For the bare and the passivated defect that search had two rounds, whose starts and forms are counted together, repeats included. The second had more and other distortions, and handed up to twice as many forms to r²SCAN. Since the first binding energies suggested that the two cells had settled differently, each was then also started from the other's stable states, with the passivant taken out or put in as ions. There were also starts with the guest bonded to nearby O atoms, as nitrite, sulfite or selenite, and with any H of its own as a proton beside it. After that, each cell was started from the other's stable states, with the passivant taken out or put in as ions. In the end, in the model of the images, one Gaussian and its dipole were replaced, unless that gave a lower energy, by three Gaussian charges of either sign, at the defect's centre and 4 Å above and below it, which add up to its own and are fitted to the far atoms' potential. The forms were then ranked again. HSE06 relaxed the lowest of them, and further starts. Each charge's lowest state was then solved again with a free spin and a search for lower electronic states. A charge counts only if it stays at the defect, and its periodic images are removed by this study's own solution of Komsa and Pasquarello's model for layered dielectrics. The single points are only of the charges that HSE06 holds. So small a cell can't show a shallow level. A layer's band edges are calculated apart, in the same functional on a k-mesh, and lined up by the potential at its inner atoms. They are the bulk material's, and lack a thin layer's confinement, though a monolayer's are those of the lone sheet. A crystal's have r²SCAN's shift from spin–orbit coupling, which nothing else has, and a glass's lie in the tails of its bands. No energy has vibrations or temperature.", "known_errors": "Against 10 measured activation energies of H₂'s reaction with dangling bonds and of the H's loss, with zero-point terms, HSE06 was 0.35 eV off on average (16% of their size). That missed our marks, but beat predicting no change between like cases. The others' mean misses were: HISS 0.36 eV (17%), r²SCAN 0.39 eV (18%). At the Si and Ge of a channel, its barriers counted from H₂ in the gas were on average 0.33 eV too low (21%), and its energies to free an H atom 0.48 eV too high (18%). Some of the measured barriers count from H₂ dissolved in the oxide, which could move that first error by 0.1 eV (6%) either way. Those are all in Si, SiGe, SiC or SiO₂, and no other material's, passivant's or step's energy was checked. r²SCAN's anharmonic X–H stretches were on average 2.6% from 12 measured ones, some of them on free surfaces. That failed our check, as it did no better between like cases than predicting no change. Against 10 measured levels of dangling bonds at Si and SiC under SiO₂, HSE06 was 0.58 eV off on average (28% of the gap). That failed our check, as it did no better between like cases than predicting no change. On Si its +1/0 levels were on average 0.31 eV too low (28%), and its 0/−1 levels 0.13 eV too high (12%). On SiC those of a C adatom over a second-layer C, which may not be the measured centre, were 2.01 eV too high (62%). Against 46 measured levels of main-group defects in bulk crystals, placed in the middle of such stacks' channels, HSE06 gave a value for 43, and was 0.13 eV off on average (7% of the gap). That missed our marks, but beat predicting no change between like cases. Against 24 measured levels of transition metals placed likewise, HSE06 was 0.18 eV off on average (13% of the gap). That passed our check. Against 9 measured levels in insulators, which are less surely assigned, HSE06 gave a value for 7, and was 0.54 eV off on average (8% of the insulator's calculated gap), mostly too low. That missed our marks, but beat predicting no change between like cases. Against 36 measured valence offsets at insulators, HSE06 was 0.73 eV off on average (36% of their size), mostly too low. That missed our marks, but beat predicting no change between like cases. HSE06's isotropic hyperfine couplings were a median of 22% from 9 measured ones. That missed our marks, but beat predicting no change between like cases. This stack's HSE06 barrier for holes from ZnO into amorphous Al₂O₃, as a mean over its interfaces, is 0.93 eV (85%) under the median of 2 laboratories' measurements. A 4×4 k-mesh moved r²SCAN's formation energies of seven defects by up to 0.03 eV (about 1%) in a stack on Si that is 12 Å wide, and a Si vacancy's by 0.18 eV (about 5%) in one of 11 Å. The search for forms had one round unless the method says two, and it can miss a lower one, above all in a glass. After one round, a harder search put some charge over 0.1 eV lower in r²SCAN in 18 of 70 random defects, by 0.55 eV on average (19% of those formation energies) and up to 1.3. After two, a third round did so in 8 of 50 others, by 0.47 eV on average (23% of those formation energies) and up to 1.0. A state with fewer than two unpaired electrons had our DFT code's light search for lower electronic states, and its standard one lowered none of 180 such states. In 139 defects, VASP's r²SCAN levels on the same structures differed by 0.02 eV on average (0.8% of the first layer's HSE06 gap). In 73 cases drawn at random, a wider search from another seed found a passivated form over 0.1 eV lower in r²SCAN for 21, by up to 3.44 eV (74% of its binding energy). In 69 cases, VASP's r²SCAN binding energy on the same structures differed by 0.03 eV on average (0.5%).", "notes": ["In HSE06's charge +6, +5, +4, +3 and +1 the passivant isn't bonded to N254, as it is in the rest. A level between the two sorts moves the passivant, which may have a barrier.", "The lone interstitial: In HSE06's charge +1 it brings the new bond O79–H254.", "In HSE06 the valence band of amorphous Al₂O₃ reaches into the gap of ZnO, to 0.26 eV, so a level or a Fermi level under that lies in that band.", "Bare: In HSE06 these atoms have left their sites in the clean stack, by up to 2.1 Å: in charge +5, Zn61 and O250; in charge +4, O250. The energies and levels of such a charge include that rearrangement.", "Bare: In charge +1 the atoms ended in different forms in HSE06 and r²SCAN, so part of their difference is one of structure.", "Bare: In charge +5 it lies 1.3 Å into the ZnO from interface 1, ZnO(11-20) under amorphous Al₂O₃.", "Bare: In charge +4 it lies 1.2 Å into the ZnO from interface 1, ZnO(11-20) under amorphous Al₂O₃.", "Bare: At a level outside the gap of ZnO, one of the two charges would in time give its carrier to those bands. It stays at the defect here, since this thin cell's gap is wider or its own atoms hold it.", "Bare: In r²SCAN charge +1 has another spin than in HSE06.", "With the passivant: In HSE06 these atoms have left their sites in the clean stack, by up to 2.1 Å: in charge +6, Zn61 and O222; in charge +5 and +4, O250. The energies and levels of such a charge include that rearrangement.", "With the passivant: In charge +1 the atoms ended in different forms in HSE06 and r²SCAN, so part of their difference is one of structure.", "With the passivant: In HSE06 the far atoms' potential fits the model of charge +6 poorly, so its correction is less sure.", "With the passivant: In charge +6 it lies 0.3 Å into the amorphous Al₂O₃ from interface 1, ZnO(11-20) under amorphous Al₂O₃.", "With the passivant: In charge +5 it lies 0.8 Å into the ZnO from interface 1, ZnO(11-20) under amorphous Al₂O₃."], "conventions": "Edges, levels and orbitals count from each functional's own valence edge of ZnO, where that layer comes nearest to the bare defect, though a lone interstitial inside that layer counts from the edge at its own place. A built-in field makes that edge vary with depth, which moves any energy that changes the charge. A binding energy is what it takes to remove the passivant, and a reaction energy is negative where passivation gives energy off. An energy at an edge or at mid-gap has the Fermi level there in ZnO, and each defect in its lowest held charge. Atoms keep their numbers in the clean stack, added ones follow those, and z runs across the layers. Each near atom is at its periodic image nearest the defect, so a bond may cross the cell's edge. An IAO charge is an atom's charge in our DFT code's intrinsic atomic orbitals.", "band_edges_eV": {"HSE06": {"ZnO": {"valence": 0.0, "conduction": 2.52}, "amorphous Al₂O₃": {"valence": 0.26, "conduction": 5.7}}, "HISS": {"ZnO": {"valence": 0.0, "conduction": 3.44}, "amorphous Al₂O₃": {"valence": 0.17, "conduction": 6.68}}, "TASK": {"ZnO": {"valence": 0.0, "conduction": 2.21}, "amorphous Al₂O₃": {"valence": 0.05, "conduction": 6.17}}, "r²SCAN": {"ZnO": {"valence": 0.0, "conduction": 1.24}, "amorphous Al₂O₃": {"valence": 0.14, "conduction": 4.51}}, "G₀W₀ from HSE06, in the bulk crystal, on HSE06's scale, with no like correction to the defect's levels": {"known_error": "G₀W₀'s edges aren't shown to be better than the hybrids'. It has no vertex terms or vibrations, its gap of Si is 1.41 eV, or 26% over the 1.12 measured at room temperature, and a start from r²SCAN made seven crystals' gaps 6 to 15% narrower.", "ZnO": {"valence": -1.18, "conduction": 2.63}}}, "binding_energy_eV": {"against a free H atom": {"with both in charge +5": {"HSE06": 3.84, "HISS": 4.15}, "with both in charge +4": {"HSE06": 3.21, "HISS": 3.38}, "with both in charge +3": {"HSE06": 3.12, "HISS": 3.16, "r²SCAN": 3.13}, "with both in charge +2": {"HSE06": 3.55, "HISS": 3.59, "r²SCAN": 3.54}, "with both in charge +1": {"HSE06": 4.17, "HISS": 4.42, "r²SCAN": 4.36}, "with both in charge 0": {"HSE06": 4.1, "HISS": 4.21, "r²SCAN": 3.96}, "at the valence edge": {"HSE06": 3.61, "HISS": 4.4, "r²SCAN": 3.74}, "at mid-gap": {"HSE06": 4.01, "HISS": 4.02, "r²SCAN": 3.96}, "at the conduction edge": {"HSE06": 3.16, "HISS": 2.94, "r²SCAN": 3.52}}, "against interstitial H, as found at one place 5.5 Å into the ZnO": {"at the valence edge, where HSE06 gives that the charge +1": {"HSE06": -0.32, "r²SCAN": 0.74}, "at mid-gap, where HSE06 gives that the charge +1": {"HSE06": 1.34, "r²SCAN": 1.58}, "at the conduction edge, where HSE06 gives that the charge +1": {"HSE06": 1.76, "r²SCAN": 1.76}}}, "reaction_energy_at_mid-gap_eV": {"exchanging atoms with H₂ molecules": {"HSE06": -1.74, "HISS": -1.76, "r²SCAN": -1.62}}, "effect on the gap of ZnO": {"bare, it has a deep level in the gap; with the passivant, it has a deep level in the gap, though the search didn't reach charge +8, which may be lower": ["HSE06", "HISS", "TASK", "r²SCAN"]}, "lowest_held_charges_as_the_Fermi_level_rises_through_that_gap": {"bare": {"HSE06": ["+3", "+2", "0", "−1"], "HISS": ["+5", "+4", "+3", "+2", "0", "−1"], "TASK": ["+2", "0", "−1"], "r²SCAN": ["+2", "0", "−1"]}, "passivated": {"HSE06": ["+6", "+5", "+2", "+1", "0"], "HISS": ["+6", "+5", "+2", "+1", "0"], "TASK": ["+1", "0"], "r²SCAN": ["+1", "0"]}}, "charge_transition_levels_eV": {"bare": {"+5/+4": {"HSE06": -0.24, "HISS": 0.08, "TASK": -1.06}, "+4/+3": {"HSE06": -0.03, "HISS": 0.32, "TASK": -1.46, "r²SCAN": -1.11}, "+3/+2": {"HSE06": 0.61, "HISS": 0.97, "TASK": -0.04, "r²SCAN": -0.37}, "+2/+1, which are never the lowest together in HSE06": {"HSE06": 1.64, "HISS": 2.25, "TASK": 0.61, "r²SCAN": 0.62}, "+2/0": {"HSE06": 1.31, "HISS": 1.81, "TASK": 0.14, "r²SCAN": 0.22}, "+1/0, which are never the lowest together in HSE06": {"HSE06": 0.97, "HISS": 1.37, "TASK": -0.34, "r²SCAN": -0.18}, "0/−1": {"HSE06": 1.59, "HISS": 2.17, "TASK": 0.86, "r²SCAN": 0.8}}, "passivated": {"+6/+5": {"HSE06": 0.04, "HISS": 0.25, "TASK": -0.73}, "+5/+4, which are never the lowest together in HSE06": {"HSE06": 0.4, "HISS": 0.85, "TASK": -0.95}, "+5/+2": {"HSE06": 0.21, "HISS": 0.64, "TASK": -0.78}, "+4/+3, which are never the lowest together in HSE06": {"HSE06": 0.05, "HISS": 0.54, "TASK": -0.63}, "+3/+2, which are never the lowest together in HSE06": {"HSE06": 0.18, "HISS": 0.54, "TASK": -0.75, "r²SCAN": -0.79}, "+2/+1": {"HSE06": 1.02, "HISS": 1.43, "TASK": -0.26, "r²SCAN": -0.2}, "+1/0": {"HSE06": 1.05, "HISS": 1.58, "TASK": 0.14, "r²SCAN": 0.22}}}, "agreement_of_the_functionals": {"spread_of_the_binding_energy_at_mid-gap": "0.06 eV, or 1% of HSE06's binding energy", "all_give_the_reaction_with_the_elements_one_sign": true}, "bare_at_mid-gap_in_HSE06": [{"charge": "+2", "net_spin_moment_mu_B": 1, "atoms": [{"atom": "N254", "bonds_angstrom": {"O250": 1.389, "Zn52": 2.0, "Zn47": 2.013}, "bond_angles_degrees": [113.3, 113.6, 119.0], "iao_charge": -0.73}, {"atom": "Al150", "bonds_angstrom": {"O241": 1.753, "O128": 1.777, "O206": 1.782, "O224": 1.815}, "bond_angles_degrees": [102.9, 103.0, 103.7, 106.7, 113.8, 124.5], "iao_charge": 1.29, "iao_charge_in_the_clean_stack": 1.22}, {"atom": "O250", "bonds_angstrom": {"N254": 1.389, "Zn61": 1.985, "Zn60": 2.143, "Zn55": 2.181}, "bond_angles_degrees": [89.2, 106.7, 108.5, 113.7, 114.1, 123.7], "iao_charge": -0.73, "iao_charge_in_the_clean_stack": -1.24}, {"atom": "Al176", "bonds_angstrom": {"O218": 1.74, "O241": 1.755, "O240": 1.762, "O238": 1.811}, "bond_angles_degrees": [91.1, 96.6, 102.1, 105.4, 115.2, 146.5], "iao_charge": 1.24, "iao_charge_in_the_clean_stack": 1.25}, {"atom": "O207", "bonds_angstrom": {"Al170": 1.766, "Al142": 1.868, "Al175": 1.873}, "bond_angles_degrees": [94.3, 96.6, 163.3], "iao_charge": -0.9, "iao_charge_in_the_clean_stack": -0.88}], "new_bonds_angstrom": {"Zn47–N254": 2.01, "Zn52–N254": 2.0, "Zn61–O206": 2.01, "Al150–O224": 1.82, "O250–N254": 1.39}, "broken_bonds_angstrom": {"Al150–O250": 3.64, "Al176–O207": 2.64}, "largest_move_of_a_host_atom_angstrom": {"within 5 Å": 0.97, "beyond": 0.34}, "hirshfeld_spins": {"N254": 0.65, "O250": 0.18}, "hyperfine_couplings_MHz": [{"atom": "N254", "isotope": "N-14", "isotropic": 36.8, "principal_values": [-3.2, -0.4, 114.0]}, {"atom": "O250", "isotope": "O-17", "isotropic": -21.7, "principal_values": [-88.2, 9.8, 13.4]}, {"atom": "Zn52", "isotope": "Zn-67", "isotropic": -22.6, "principal_values": [-25.2, -23.2, -19.3]}, {"atom": "O96", "isotope": "O-17", "isotropic": -14.6, "principal_values": [-24.5, -9.8, -9.7]}], "localised_orbitals": [{"eV": -0.51, "spin": "up", "filling": 1.0, "share_on_the_near_atoms": 0.66, "largest_shares": {"N254": 0.26, "O250": 0.12, "Zn47": 0.05, "Zn52": 0.05}}, {"eV": -0.23, "spin": "down", "filling": 1.0, "share_on_the_near_atoms": 0.77, "largest_shares": {"N254": 0.33, "O250": 0.14, "Zn47": 0.07, "Zn52": 0.06}}, {"eV": 2.65, "spin": "down", "filling": 0.0, "share_on_the_near_atoms": 0.86, "largest_shares": {"N254": 0.49, "O250": 0.14}}], "included_correction_for_periodic_images_eV": 0.41}], "passivated_in_HSE06": [{"charge": "+6", "net_spin_moment_mu_B": 0, "atoms": [{"atom": "N254", "bonds_angstrom": {"O194": 1.208, "O250": 1.279}, "bond_angles_degrees": [115.6], "iao_charge": 0.24}, {"atom": "H255", "bonds_angstrom": {"O206": 1.03}, "iao_charge": 0.39}, {"atom": "Zn56", "bonds_angstrom": {"O86": 1.915, "O102": 1.919, "O100": 1.943}, "bond_angles_degrees": [115.7, 116.4, 118.0], "iao_charge": 1.42, "iao_charge_in_the_clean_stack": 1.46}, {"atom": "O122", "bonds_angstrom": {"Zn59": 1.866, "Zn62": 1.975, "Al154": 2.028, "Zn60": 2.161}, "bond_angles_degrees": [87.9, 89.4, 94.0, 109.6, 122.1, 156.4], "iao_charge": -1.25, "iao_charge_in_the_clean_stack": -1.22}, {"atom": "Zn58", "bonds_angstrom": {"O105": 1.931, "O196": 2.029, "O229": 2.078, "O222": 2.142}, "bond_angles_degrees": [73.3, 103.8, 105.5, 105.7, 115.9, 146.4], "iao_charge": 1.51, "iao_charge_in_the_clean_stack": 1.49}, {"atom": "O188", "bonds_angstrom": {"Al133": 1.808, "Al136": 1.822, "Al135": 1.843}, "bond_angles_degrees": [92.4, 124.6, 129.3], "iao_charge": -0.94, "iao_charge_in_the_clean_stack": -1.03}, {"atom": "Zn59", "bonds_angstrom": {"O104": 1.856, "O122": 1.866, "O252": 2.09}, "bond_angles_degrees": [101.5, 109.3, 146.7], "iao_charge": 1.44, "iao_charge_in_the_clean_stack": 1.5}, {"atom": "O241", "bonds_angstrom": {"Al150": 1.754, "Al176": 1.807, "Zn61": 1.922}, "bond_angles_degrees": [96.5, 114.5, 148.9], "iao_charge": -1.03, "iao_charge_in_the_clean_stack": -1.02}], "new_bonds_angstrom": {"Zn53–O194": 2.28, "Zn58–O222": 2.14, "Zn60–O122": 2.16, "Zn61–O236": 2.13, "Zn61–O241": 1.92, "O118–Al159": 2.02, "O126–Al163": 1.97, "Al130–O210": 2.15, "Al133–O222": 1.71, "Al136–O188": 1.82, "Al141–O231": 1.95, "Al147–O216": 2.17, "Al148–O221": 1.92, "Al150–O224": 1.74, "Al154–O180": 2.02, "Al170–O185": 1.93, "Al178–O215": 1.82, "O194–N254": 1.21, "O206–H255": 1.03, "O250–N254": 1.28}, "broken_bonds_angstrom": {"Zn56–O122": 2.4, "Zn58–O188": 2.39, "Zn59–O241": 2.9, "Zn60–O250": 3.2, "Zn61–O194": 2.95, "Al133–O194": 3.9, "Al136–O222": 3.54, "Al140–O215": 2.76, "Al150–O250": 3.53, "Al152–O194": 3.0, "Al153–O231": 3.1, "Al159–O185": 2.71, "Al175–O240": 2.55, "Al178–O222": 3.99}, "largest_move_of_a_host_atom_angstrom": {"within 5 Å": 2.1, "beyond": 0.86}, "localised_orbitals": [{"eV": 1.4, "spin": "both", "filling": 0.0, "share_on_the_near_atoms": 0.92, "largest_shares": {"N254": 0.43, "O194": 0.26, "O250": 0.16}}], "included_correction_for_periodic_images_eV": 3.99}, {"charge": "+5", "net_spin_moment_mu_B": 1, "atoms": [{"atom": "N254", "bonds_angstrom": {"O250": 1.298, "O194": 1.407, "Zn53": 2.207, "Zn52": 2.28}, "bond_angles_degrees": [92.8, 109.2, 109.5, 113.2, 113.8, 116.8], "iao_charge": -0.08}, {"atom": "H255", "bonds_angstrom": {"O188": 0.959}, "iao_charge": 0.34}, {"atom": "O250", "bonds_angstrom": {"N254": 1.298, "Zn61": 1.98}, "bond_angles_degrees": [99.8], "iao_charge": -0.57, "iao_charge_in_the_clean_stack": -1.24}, {"atom": "Zn55", "bonds_angstrom": {"O83": 1.885, "O109": 1.891, "O104": 1.909}, "bond_angles_degrees": [115.8, 117.6, 123.3], "iao_charge": 1.43, "iao_charge_in_the_clean_stack": 1.46}, {"atom": "Zn60", "bonds_angstrom": {"O100": 1.909, "O187": 1.91, "O203": 1.92}, "bond_angles_degrees": [107.8, 122.6, 124.4], "iao_charge": 1.49, "iao_charge_in_the_clean_stack": 1.5}, {"atom": "Al140", "bonds_angstrom": {"O243": 1.755, "O123": 1.765, "O234": 1.767, "O220": 1.77}, "bond_angles_degrees": [87.5, 97.3, 107.9, 111.1, 114.8, 128.1], "iao_charge": 1.36, "iao_charge_in_the_clean_stack": 1.33}, {"atom": "O215", "bonds_angstrom": {"Al167": 1.811, "Al148": 1.822, "Al178": 1.826}, "bond_angles_degrees": [91.4, 94.1, 138.9], "iao_charge": -0.9, "iao_charge_in_the_clean_stack": -0.91}, {"atom": "Al150", "bonds_angstrom": {"O241": 1.752, "O128": 1.758, "O206": 1.795, "O224": 1.795}, "bond_angles_degrees": [102.4, 104.2, 104.3, 105.6, 112.6, 126.0], "iao_charge": 1.28, "iao_charge_in_the_clean_stack": 1.22}], "new_bonds_angstrom": {"Zn52–N254": 2.28, "Zn53–N254": 2.21, "Zn61–O206": 1.89, "Al133–O222": 1.93, "Al148–O221": 1.99, "Al150–O224": 1.79, "Al154–O180": 2.13, "Al170–O185": 1.96, "Al178–O215": 1.83, "O188–H255": 0.96, "O194–N254": 1.41, "O250–N254": 1.3}, "broken_bonds_angstrom": {"Zn55–O250": 3.4, "Zn60–O250": 3.34, "Al140–O215": 2.73, "Al150–O250": 4.52, "Al159–O185": 2.72, "Al178–O222": 2.8}, "largest_move_of_a_host_atom_angstrom": {"within 5 Å": 2.13, "beyond": 0.85}, "hirshfeld_spins": {"N254": 0.47, "O250": 0.31, "O194": 0.07}, "hyperfine_couplings_MHz": [{"atom": "O250", "isotope": "O-17", "isotropic": -34.8, "principal_values": [-148.3, 20.2, 23.8]}, {"atom": "N254", "isotope": "N-14", "isotropic": 33.4, "principal_values": [-1.2, 0.6, 100.9]}, {"atom": "O194", "isotope": "O-17", "isotropic": -5.5, "principal_values": [-30.6, 6.0, 8.1]}, {"atom": "Zn53", "isotope": "Zn-67", "isotropic": 7.6, "principal_values": [4.1, 4.9, 13.8]}], "localised_orbitals": [{"eV": 1.4, "spin": "down", "filling": 0.0, "share_on_the_near_atoms": 0.94, "largest_shares": {"N254": 0.43, "O250": 0.28, "O194": 0.07}}], "included_correction_for_periodic_images_eV": 2.38}, {"charge": "+4", "net_spin_moment_mu_B": 2, "atoms": [{"atom": "N254", "bonds_angstrom": {"O250": 1.249, "Zn47": 2.255, "Zn52": 2.31}, "bond_angles_degrees": [107.8, 108.2, 117.3], "iao_charge": -0.34}, {"atom": "H255", "bonds_angstrom": {"O194": 0.965}, "iao_charge": 0.36}, {"atom": "O250", "bonds_angstrom": {"N254": 1.249, "Zn61": 1.995}, "bond_angles_degrees": [106.2], "iao_charge": -0.45, "iao_charge_in_the_clean_stack": -1.24}, {"atom": "Zn55", "bonds_angstrom": {"O83": 1.904, "O109": 1.913, "O104": 1.919}, "bond_angles_degrees": [115.8, 117.1, 120.0], "iao_charge": 1.44, "iao_charge_in_the_clean_stack": 1.46}, {"atom": "Zn60", "bonds_angstrom": {"O187": 1.917, "O100": 1.918, "O203": 1.927}, "bond_angles_degrees": [106.9, 120.8, 123.5], "iao_charge": 1.49, "iao_charge_in_the_clean_stack": 1.5}, {"atom": "Al140", "bonds_angstrom": {"O243": 1.746, "O234": 1.763, "O123": 1.769, "O220": 1.774}, "bond_angles_degrees": [87.6, 97.1, 107.3, 112.3, 114.5, 127.5], "iao_charge": 1.36, "iao_charge_in_the_clean_stack": 1.33}, {"atom": "O215", "bonds_angstrom": {"Al167": 1.779, "Al148": 1.804, "Al178": 1.912}, "bond_angles_degrees": [92.8, 95.0, 140.5], "iao_charge": -0.91, "iao_charge_in_the_clean_stack": -0.91}, {"atom": "Al150", "bonds_angstrom": {"O241": 1.754, "O128": 1.766, "O206": 1.787, "O224": 1.795}, "bond_angles_degrees": [101.8, 103.9, 104.4, 105.4, 115.8, 123.7], "iao_charge": 1.28, "iao_charge_in_the_clean_stack": 1.22}], "new_bonds_angstrom": {"Zn47–N254": 2.26, "Zn52–N254": 2.31, "Zn61–O206": 1.89, "Al133–O222": 2.11, "Al148–O221": 2.02, "Al150–O224": 1.8, "Al170–O185": 1.98, "Al178–O215": 1.91, "O194–H255": 0.97, "O250–N254": 1.25}, "broken_bonds_angstrom": {"Zn55–O250": 2.62, "Zn60–O250": 2.6, "Al140–O215": 2.79, "Al150–O250": 3.85, "Al159–O185": 2.69}, "largest_move_of_a_host_atom_angstrom": {"within 5 Å": 1.26, "beyond": 0.84}, "hirshfeld_spins": {"N254": 1.1, "O250": 0.54}, "hyperfine_couplings_MHz": [{"atom": "O250", "isotope": "O-17", "isotropic": -27.6, "principal_values": [-59.9, -44.8, 21.9]}, {"atom": "N254", "isotope": "N-14", "isotropic": 21.4, "principal_values": [-13.8, 34.4, 43.6]}, {"atom": "Zn61", "isotope": "Zn-67", "isotropic": 10.5, "principal_values": [8.7, 9.1, 13.6]}, {"atom": "H255", "isotope": "H-1", "isotropic": -2.5, "principal_values": [-10.3, -9.0, 11.8]}], "localised_orbitals": [{"eV": 1.4, "spin": "down", "filling": 0.0, "share_on_the_near_atoms": 0.92, "largest_shares": {"N254": 0.42, "O250": 0.24, "Zn47": 0.07}}, {"eV": 1.91, "spin": "down", "filling": 0.0, "share_on_the_near_atoms": 0.9, "largest_shares": {"N254": 0.49, "O250": 0.2}}], "included_correction_for_periodic_images_eV": 1.79}, {"charge": "+3", "net_spin_moment_mu_B": 1, "atoms": [{"atom": "N254", "bonds_angstrom": {"O250": 1.373, "Zn52": 1.974, "Zn47": 2.028}, "bond_angles_degrees": [109.0, 112.9, 137.7], "iao_charge": -0.7}, {"atom": "H255", "bonds_angstrom": {"O96": 0.959}, "iao_charge": 0.33}, {"atom": "Zn52", "bonds_angstrom": {"O105": 1.911, "N254": 1.974, "O203": 2.009, "O194": 2.181}, "bond_angles_degrees": [77.5, 92.0, 103.0, 118.3, 120.4, 131.0], "iao_charge": 1.44, "iao_charge_in_the_clean_stack": 1.46}, {"atom": "O96", "bonds_angstrom": {"H255": 0.959, "Zn42": 2.032, "Zn48": 2.045, "Zn34": 2.055}, "bond_angles_degrees": [102.5, 102.8, 110.3, 112.8, 113.3, 114.1], "iao_charge": -1.11, "iao_charge_in_the_clean_stack": -1.44}, {"atom": "Al140", "bonds_angstrom": {"O243": 1.742, "O234": 1.764, "O220": 1.77, "O123": 1.773}, "bond_angles_degrees": [87.8, 96.9, 106.5, 113.4, 114.5, 126.9], "iao_charge": 1.36, "iao_charge_in_the_clean_stack": 1.33}, {"atom": "O215", "bonds_angstrom": {"Al167": 1.77, "Al148": 1.813, "Al178": 1.952}, "bond_angles_degrees": [92.0, 94.5, 138.4], "iao_charge": -0.91, "iao_charge_in_the_clean_stack": -0.91}, {"atom": "Al150", "bonds_angstrom": {"O241": 1.75, "O128": 1.77, "O206": 1.779, "O224": 1.817}, "bond_angles_degrees": [100.8, 101.9, 105.5, 106.2, 115.2, 125.2], "iao_charge": 1.28, "iao_charge_in_the_clean_stack": 1.22}, {"atom": "O250", "bonds_angstrom": {"N254": 1.373, "Zn61": 1.999, "Zn60": 2.212, "Zn55": 2.216}, "bond_angles_degrees": [94.1, 104.2, 109.2, 114.0, 114.3, 120.3], "iao_charge": -0.71, "iao_charge_in_the_clean_stack": -1.24}], "new_bonds_angstrom": {"Zn47–N254": 2.03, "Zn52–O194": 2.18, "Zn52–N254": 1.97, "Zn61–O206": 1.96, "O96–H255": 0.96, "Al133–O222": 2.12, "Al148–O221": 2.02, "Al150–O224": 1.82, "Al170–O185": 2.01, "Al178–O215": 1.95, "O250–N254": 1.37}, "broken_bonds_angstrom": {"Zn52–O96": 3.13, "Al140–O215": 2.75, "Al150–O250": 3.64, "Al159–O185": 2.66}, "largest_move_of_a_host_atom_angstrom": {"within 5 Å": 1.05, "beyond": 0.59}, "hirshfeld_spins": {"N254": 0.64, "O250": 0.21}, "hyperfine_couplings_MHz": [{"atom": "N254", "isotope": "N-14", "isotropic": 35.0, "principal_values": [-4.1, -1.3, 110.6]}, {"atom": "O250", "isotope": "O-17", "isotropic": -24.0, "principal_values": [-99.1, 11.7, 15.3]}, {"atom": "Zn52", "isotope": "Zn-67", "isotropic": -30.2, "principal_values": [-32.6, -30.4, -27.5]}, {"atom": "Zn47", "isotope": "Zn-67", "isotropic": -20.3, "principal_values": [-22.2, -21.1, -17.6]}], "localised_orbitals": [{"eV": 2.05, "spin": "down", "filling": 0.0, "share_on_the_near_atoms": 0.89, "largest_shares": {"N254": 0.51, "O250": 0.17}}], "included_correction_for_periodic_images_eV": 1.0}, {"charge": "+2", "net_spin_moment_mu_B": 0, "atoms": [{"atom": "N254", "bonds_angstrom": {"H255": 1.017, "O250": 1.48, "Zn52": 2.007, "Zn47": 2.015}, "bond_angles_degrees": [103.7, 105.7, 109.3, 109.7, 111.0, 116.6], "iao_charge": -0.82}, {"atom": "H255", "bonds_angstrom": {"N254": 1.017}, "iao_charge": 0.23}, {"atom": "Al150", "bonds_angstrom": {"O241": 1.754, "O206": 1.776, "O128": 1.776, "O224": 1.801}, "bond_angles_degrees": [103.4, 104.0, 104.1, 106.9, 114.0, 122.5], "iao_charge": 1.28, "iao_charge_in_the_clean_stack": 1.22}, {"atom": "O250", "bonds_angstrom": {"N254": 1.48, "Zn61": 1.954, "Zn60": 2.145, "Zn55": 2.147}, "bond_angles_degrees": [94.9, 105.1, 105.3, 113.6, 114.9, 123.2], "iao_charge": -0.85, "iao_charge_in_the_clean_stack": -1.24}, {"atom": "Al176", "bonds_angstrom": {"O218": 1.74, "O241": 1.756, "O240": 1.762, "O238": 1.812}, "bond_angles_degrees": [91.3, 96.6, 102.1, 105.5, 115.7, 145.9], "iao_charge": 1.23, "iao_charge_in_the_clean_stack": 1.25}, {"atom": "O207", "bonds_angstrom": {"Al170": 1.764, "Al142": 1.869, "Al175": 1.872}, "bond_angles_degrees": [94.3, 96.8, 163.4], "iao_charge": -0.9, "iao_charge_in_the_clean_stack": -0.88}], "new_bonds_angstrom": {"Zn47–N254": 2.01, "Zn52–N254": 2.01, "Zn61–O206": 1.95, "Al150–O224": 1.8, "O250–N254": 1.48, "N254–H255": 1.02}, "broken_bonds_angstrom": {"Al150–O250": 3.68, "Al176–O207": 2.65}, "largest_move_of_a_host_atom_angstrom": {"within 5 Å": 0.97, "beyond": 0.9}, "included_correction_for_periodic_images_eV": 0.42}, {"charge": "+1", "net_spin_moment_mu_B": 1, "atoms": [{"atom": "N254", "bonds_angstrom": {"Zn53": 1.949, "Zn52": 1.954, "Zn47": 1.965}, "bond_angles_degrees": [107.8, 116.6, 118.9], "iao_charge": -1.36}, {"atom": "H255", "bonds_angstrom": {"O250": 0.984}, "iao_charge": 0.33}, {"atom": "Al150", "bonds_angstrom": {"O241": 1.754, "O128": 1.772, "O206": 1.776, "O224": 1.826}, "bond_angles_degrees": [101.2, 103.1, 104.3, 106.6, 116.9, 122.7], "iao_charge": 1.29, "iao_charge_in_the_clean_stack": 1.22}, {"atom": "O250", "bonds_angstrom": {"H255": 0.984, "Zn61": 1.952, "Zn60": 2.016, "Zn55": 2.043}, "bond_angles_degrees": [91.4, 96.1, 101.6, 111.0, 117.8, 127.7], "iao_charge": -1.1, "iao_charge_in_the_clean_stack": -1.24}, {"atom": "Al176", "bonds_angstrom": {"O218": 1.739, "O241": 1.752, "O240": 1.765, "O238": 1.796}, "bond_angles_degrees": [90.8, 98.1, 103.2, 104.9, 116.7, 143.9], "iao_charge": 1.24, "iao_charge_in_the_clean_stack": 1.25}, {"atom": "O207", "bonds_angstrom": {"Al170": 1.759, "Al142": 1.856, "Al175": 1.873}, "bond_angles_degrees": [94.5, 97.4, 164.8], "iao_charge": -0.9, "iao_charge_in_the_clean_stack": -0.88}], "new_bonds_angstrom": {"Zn47–N254": 1.96, "Zn52–N254": 1.95, "Zn53–N254": 1.95, "Zn61–O206": 2.06, "Al150–O224": 1.83, "O250–H255": 0.98}, "broken_bonds_angstrom": {"Al150–O250": 3.31, "Al176–O207": 2.72}, "largest_move_of_a_host_atom_angstrom": {"within 5 Å": 0.86, "beyond": 0.37}, "hirshfeld_spins": {"N254": 0.75}, "hyperfine_couplings_MHz": [{"atom": "N254", "isotope": "N-14", "isotropic": 28.5, "principal_values": [-9.5, -9.3, 104.2]}, {"atom": "Zn53", "isotope": "Zn-67", "isotropic": -33.1, "principal_values": [-36.8, -31.9, -30.4]}, {"atom": "Zn52", "isotope": "Zn-67", "isotropic": -30.1, "principal_values": [-33.8, -32.4, -24.0]}, {"atom": "Zn47", "isotope": "Zn-67", "isotropic": -18.9, "principal_values": [-24.2, -19.3, -13.3]}], "localised_orbitals": [{"eV": -0.18, "spin": "down", "filling": 1.0, "share_on_the_near_atoms": 0.42, "largest_shares": {"N254": 0.2, "O216": 0.13, "O126": 0.07, "O96": 0.04}}, {"eV": 2.74, "spin": "down", "filling": 0.0, "share_on_the_near_atoms": 0.9, "largest_shares": {"N254": 0.58}}], "included_correction_for_periodic_images_eV": 0.1}, {"charge": "0", "net_spin_moment_mu_B": 0, "atoms": [{"atom": "N254", "bonds_angstrom": {"H255": 1.009, "Zn53": 1.918, "Zn52": 1.933, "Zn47": 1.936}, "bond_angles_degrees": [95.6, 99.6, 109.1, 115.2, 115.9, 119.2], "iao_charge": -1.57}, {"atom": "H255", "bonds_angstrom": {"N254": 1.009}, "iao_charge": 0.21}, {"atom": "Al150", "bonds_angstrom": {"O241": 1.756, "O128": 1.766, "O206": 1.768, "O224": 1.848}, "bond_angles_degrees": [97.7, 102.4, 105.7, 107.5, 117.1, 124.1], "iao_charge": 1.28, "iao_charge_in_the_clean_stack": 1.22}, {"atom": "O250", "bonds_angstrom": {"Zn61": 1.858, "Zn60": 1.893, "Zn55": 1.895}, "bond_angles_degrees": [111.4, 117.4, 130.8], "iao_charge": -1.38, "iao_charge_in_the_clean_stack": -1.24}, {"atom": "Al176", "bonds_angstrom": {"O218": 1.741, "O241": 1.748, "O240": 1.768, "O238": 1.795}, "bond_angles_degrees": [90.6, 98.4, 103.5, 104.9, 117.4, 143.0], "iao_charge": 1.23, "iao_charge_in_the_clean_stack": 1.25}, {"atom": "O207", "bonds_angstrom": {"Al170": 1.758, "Al142": 1.85, "Al175": 1.873}, "bond_angles_degrees": [94.2, 98.2, 165.1], "iao_charge": -0.9, "iao_charge_in_the_clean_stack": -0.88}], "new_bonds_angstrom": {"Zn47–N254": 1.94, "Zn52–N254": 1.93, "Zn53–N254": 1.92, "Zn61–O206": 2.05, "Al150–O224": 1.85, "N254–H255": 1.01}, "broken_bonds_angstrom": {"Al150–O250": 2.98, "Al176–O207": 2.73}, "largest_move_of_a_host_atom_angstrom": {"within 5 Å": 0.86, "beyond": 0.38}, "localised_orbitals": [{"eV": 0.25, "spin": "both", "filling": 1.0, "share_on_the_near_atoms": 0.78, "largest_shares": {"N254": 0.34, "Zn47": 0.08, "Zn52": 0.08, "O87": 0.06}}, {"eV": 0.34, "spin": "both", "filling": 1.0, "share_on_the_near_atoms": 0.85, "largest_shares": {"N254": 0.35, "Zn53": 0.09, "Zn47": 0.06}}], "included_correction_for_periodic_images_eV": -0.02, "near_atoms_angstrom": {"H255": [-0.34, 0.12, 0.35], "N254": [0.34, -0.12, -0.35], "Zn47": [-0.65, 0.56, -1.86], "Zn52": [0.32, -2.05, -0.15], "Zn53": [2.12, 0.52, -0.03], "Zn61": [-0.95, 0.58, 2.18], "O250": [-2.32, -0.16, 1.17], "O194": [0.64, -0.43, 2.72], "O252": [-0.62, 2.52, 1.58], "Zn51": [0.27, 3.08, -0.19], "O83": [-2.56, -0.01, -1.86], "O203": [-0.6, -2.73, 1.71], "O96": [-0.67, -2.7, -1.75], "O99": [2.17, 2.53, -0.16], "Zn55": [-3.42, 0.6, -0.17], "Zn60": [-2.47, -2.03, 1.46], "O105": [2.2, -2.74, -0.13], "O66": [0.28, -0.01, -3.51], "O81": [3.09, -0.02, -1.72], "O206": [-1.96, 0.49, 3.97], "Al150": [-3.67, 0.81, 3.65], "O241": [-3.78, 2.38, 2.88], "O128": [-4.71, -0.26, 2.7], "O238": [5.05, 2.51, 1.44], "Al176": [-5.32, 3.21, 2.86], "O218": [4.48, 3.57, 3.83], "O224": [-4.78, 1.0, 5.11], "O240": [-4.91, 4.93, 2.79], "Al142": [-4.2, 2.28, 6.39], "O207": [-4.92, 3.74, 5.51], "Al170": [-3.59, 4.86, 5.75], "Al175": [5.14, 5.04, 4.8]}}], "hydrogen's_vibrations_in_r²SCAN": {"charge": "0", "stretches_with_only_that_bond's_atoms_moving_per_cm": [{"bond": "N254–H255", "length_angstrom": 1.013, "with_H": {"harmonic": 3514, "anharmonic_fundamental": 3365}, "with_D": {"harmonic": 2567, "anharmonic_fundamental": 2487}}], "harmonic_modes_of_its_H_with_all_other_atoms_held_per_cm": [630, 800, 3409], "their_zero_point_energy_eV": {"H": 0.3, "D": 0.212}}, "higher_forms_with_the_passivant": {"charge +6": {"HSE06": [{"eV_higher": 0.29, "net_spin_moment_mu_B": 0, "new_bonds_angstrom": {"Zn52–O250": 2.08, "Zn53–N254": 2.22, "Zn59–O240": 2.16, "Zn60–O122": 2.11, "Zn61–O206": 1.97, "Zn61–O236": 2.12, "Zn61–O241": 2.04, "Zn62–O252": 2.16, "O118–Al159": 1.98, "O126–Al163": 1.95, "Al133–O222": 1.73, "Al134–O195": 2.12, "Al136–O188": 1.82, "Al140–O211": 2.11, "Al141–O231": 1.96, "Al147–O216": 2.13, "Al148–O221": 1.96, "Al150–O224": 1.8, "Al154–O180": 1.95, "Al170–O185": 1.92, "Al178–O215": 1.81, "O194–N254": 1.22, "O203–H255": 0.98, "O250–N254": 1.24}, "broken_bonds_angstrom": {"Zn52–O203": 3.0, "Zn55–O250": 3.81, "Zn59–O252": 2.78, "Zn60–O250": 3.1, "Zn61–O194": 2.57, "Zn61–O250": 4.07, "Zn62–O203": 2.37, "Al133–O194": 4.71, "Al136–O222": 3.76, "Al140–O215": 3.02, "Al150–O250": 4.98, "Al152–O194": 3.87, "Al153–O231": 3.11, "Al159–O185": 2.74, "Al175–O240": 2.58, "Al178–O222": 4.15}}, {"eV_higher": 0.5, "net_spin_moment_mu_B": 0, "new_bonds_angstrom": {"Zn53–N254": 2.15, "Zn58–O222": 2.13, "Zn59–O240": 2.15, "Zn60–O122": 2.21, "Zn61–O206": 1.96, "Zn61–O236": 2.02, "Zn61–O241": 2.03, "O118–Al159": 2.02, "O126–Al163": 1.97, "Al130–O210": 2.02, "Al133–O222": 1.85, "Al134–O195": 1.78, "Al136–O188": 1.88, "Al141–O231": 1.95, "Al147–O216": 2.11, "Al148–O221": 1.97, "Al150–O224": 1.79, "Al154–O180": 2.03, "Al170–O185": 1.92, "Al178–O215": 1.83, "O194–N254": 1.25, "O250–N254": 1.22, "O252–H255": 0.97}, "broken_bonds_angstrom": {"Zn55–O250": 3.31, "Zn58–O188": 2.99, "Zn59–O241": 2.31, "Zn60–O250": 3.58, "Zn61–O194": 2.81, "Zn61–O250": 3.19, "Al133–O194": 3.03, "Al134–O252": 3.3, "Al140–O215": 2.64, "Al150–O250": 4.67, "Al153–O231": 3.11, "Al159–O185": 2.76, "Al175–O240": 2.67, "Al178–O222": 3.35}}, {"eV_higher": 0.87, "net_spin_moment_mu_B": 0, "new_bonds_angstrom": {"Zn47–O250": 2.23, "Zn53–N254": 2.18, "Zn58–O222": 1.98, "Zn60–O122": 2.2, "Zn61–O206": 1.95, "Zn61–O236": 2.25, "Zn61–O241": 2.09, "O118–Al159": 1.99, "O126–Al163": 1.98, "Al130–O210": 2.13, "Al133–O222": 1.73, "Al136–O188": 1.8, "Al141–O231": 1.96, "Al147–O216": 2.16, "Al148–O221": 1.95, "Al150–O224": 1.76, "Al154–O180": 2.0, "Al170–O185": 1.93, "Al178–O215": 1.82, "O194–N254": 1.23, "O196–H255": 0.96, "O250–N254": 1.23}, "broken_bonds_angstrom": {"Zn55–O250": 2.99, "Zn58–O188": 2.54, "Zn59–O241": 2.43, "Zn60–O250": 3.75, "Zn61–O250": 2.92, "Zn63–O196": 2.98, "Al133–O194": 3.45, "Al136–O222": 3.17, "Al140–O215": 2.73, "Al150–O250": 4.78, "Al152–O194": 2.34, "Al153–O231": 3.11, "Al159–O185": 2.78, "Al175–O240": 2.71, "Al178–O222": 3.86}}]}, "charge +5": {"HSE06": [{"eV_higher": 0.09, "net_spin_moment_mu_B": 1, "new_bonds_angstrom": {"Zn52–N254": 2.31, "Zn53–N254": 2.14, "Zn61–O206": 1.91, "Al133–O222": 1.9, "Al136–O188": 1.99, "Al148–O221": 1.97, "Al150–O224": 1.8, "Al154–O180": 2.12, "Al170–O185": 1.95, "Al178–O215": 1.82, "O194–N254": 1.37, "O246–H255": 1.0, "O250–N254": 1.31}, "broken_bonds_angstrom": {"Zn55–O250": 3.28, "Zn60–O250": 3.47, "Al133–O194": 2.38, "Al140–O215": 2.78, "Al150–O250": 4.59, "Al152–O246": 2.5, "Al159–O185": 2.72, "Al178–O222": 2.77}}, {"eV_higher": 0.18, "net_spin_moment_mu_B": 1, "new_bonds_angstrom": {"Zn52–N254": 2.32, "Zn53–N254": 2.19, "Zn61–O206": 1.91, "Al132–O230": 1.99, "Al133–O222": 2.0, "Al136–O188": 2.09, "Al143–O246": 2.29, "Al148–O221": 1.95, "Al150–O224": 1.76, "Al151–O220": 1.81, "Al154–O180": 2.13, "Al170–O185": 1.92, "Al178–O215": 1.92, "O194–N254": 1.44, "O206–H255": 0.99, "O250–N254": 1.28}, "broken_bonds_angstrom": {"Zn55–O250": 3.37, "Zn60–O250": 3.2, "Al140–O215": 3.22, "Al150–O250": 4.45, "Al151–O206": 3.15, "Al159–O185": 2.69}}, {"eV_higher": 0.71, "net_spin_moment_mu_B": 1, "new_bonds_angstrom": {"Zn53–N254": 2.15, "Zn61–O206": 1.89, "Al133–O222": 1.97, "Al148–O221": 2.0, "Al150–O224": 1.78, "Al154–O180": 2.18, "Al170–O185": 1.95, "Al178–O215": 1.86, "O194–N254": 1.41, "O196–H255": 0.96, "O250–N254": 1.3}, "broken_bonds_angstrom": {"Zn55–O250": 3.4, "Zn60–O250": 3.29, "Zn63–O196": 3.16, "Al140–O215": 2.77, "Al150–O250": 4.55, "Al159–O185": 2.73, "Al178–O222": 2.44}}]}, "charge +4": {"HSE06": [{"eV_higher": 0.1, "net_spin_moment_mu_B": 2, "new_bonds_angstrom": {"Zn47–N254": 2.2, "Zn52–N254": 2.24, "Zn61–O206": 1.95, "Al133–O222": 1.77, "Al148–O221": 2.0, "Al150–O224": 1.81, "Al170–O185": 2.0, "Al178–O215": 1.82, "O203–H255": 0.97, "O250–N254": 1.25}, "broken_bonds_angstrom": {"Zn55–O250": 2.57, "Zn60–O250": 2.58, "Al133–O203": 3.0, "Al140–O215": 2.72, "Al150–O250": 3.81, "Al159–O185": 2.68, "Al178–O222": 2.87}}, {"eV_higher": 0.19, "net_spin_moment_mu_B": 2, "new_bonds_angstrom": {"Zn42–O86": 2.26, "Zn47–N254": 2.16, "Zn52–N254": 2.3, "Zn61–O206": 1.96, "O83–H255": 0.97, "Al133–O222": 2.24, "Al150–O224": 1.81, "Al154–O180": 2.17, "Al170–O185": 1.97, "Al178–O215": 1.96, "O250–N254": 1.25}, "broken_bonds_angstrom": {"Zn42–O83": 3.02, "Zn55–O250": 2.38, "Zn60–O250": 2.57, "Al140–O215": 2.77, "Al150–O250": 3.7, "Al159–O185": 2.67}}, {"eV_higher": 0.24, "net_spin_moment_mu_B": 2, "new_bonds_angstrom": {"Zn47–N254": 2.18, "Zn52–O98": 2.23, "Zn61–O206": 1.96, "O96–H255": 0.97, "Al133–O222": 2.22, "Al150–O224": 1.81, "Al154–O180": 2.15, "Al170–O185": 1.98, "Al178–O215": 1.96, "O250–N254": 1.25}, "broken_bonds_angstrom": {"Zn48–O96": 2.58, "Zn55–O250": 2.54, "Zn60–O250": 2.63, "Al140–O215": 2.78, "Al150–O250": 3.84, "Al159–O185": 2.67}}]}, "charge +3": {"r²SCAN": [{"eV_higher": 0.05, "net_spin_moment_mu_B": 1, "new_bonds_angstrom": {"Zn47–N254": 2.05, "Zn61–O206": 1.93, "Al150–O224": 1.81, "Al170–O185": 2.01, "Al178–O215": 1.99, "O250–N254": 1.36, "N254–H255": 1.04}, "broken_bonds_angstrom": {"Zn60–O250": 2.32, "Al140–O215": 2.74, "Al150–O250": 3.63, "Al159–O185": 2.67}}, {"eV_higher": 0.19, "net_spin_moment_mu_B": 1, "new_bonds_angstrom": {"Zn47–N254": 2.03, "Zn52–N254": 1.94, "Zn61–O206": 2.0, "Al133–O222": 1.95, "Al148–O221": 2.01, "Al150–O224": 1.82, "Al170–O185": 2.02, "Al178–O215": 1.88, "O203–H255": 0.97, "O250–N254": 1.41}, "broken_bonds_angstrom": {"Zn52–O203": 3.09, "Al140–O215": 2.75, "Al150–O250": 3.58, "Al159–O185": 2.67, "Al178–O222": 2.5}}, {"eV_higher": 0.24, "net_spin_moment_mu_B": 1, "new_bonds_angstrom": {"Zn47–N254": 1.96, "Zn52–N254": 2.01, "Zn61–O206": 2.0, "O83–H255": 0.98, "Al150–O224": 1.81, "O250–N254": 1.41}, "broken_bonds_angstrom": {"Zn47–O83": 2.33, "Al150–O250": 3.58, "Al176–O207": 2.61}}, {"eV_higher": 0.28, "net_spin_moment_mu_B": 1, "new_bonds_angstrom": {"Zn47–N254": 2.02, "Zn52–N254": 2.03, "Zn61–O206": 1.91, "Al150–O224": 1.8, "O194–H255": 0.98, "O250–N254": 1.42}, "broken_bonds_angstrom": {"Al150–O250": 3.72, "Al176–O207": 2.64}}]}, "charge +2": {"r²SCAN": [{"eV_higher": 0.48, "net_spin_moment_mu_B": 0, "new_bonds_angstrom": {"Zn47–N254": 2.08, "Zn52–N254": 2.05, "Zn61–O206": 2.02, "Al150–O224": 1.82, "O250–N254": 1.52, "N254–H255": 1.02}, "broken_bonds_angstrom": {"Al150–O250": 3.55, "Al176–O207": 2.66}}, {"eV_higher": 0.53, "net_spin_moment_mu_B": 0, "new_bonds_angstrom": {"Zn52–N254": 2.03, "Zn53–N254": 1.98, "Zn61–O206": 1.94, "Al150–O224": 1.8, "O194–N254": 1.53, "N254–H255": 1.03}, "broken_bonds_angstrom": {"Zn61–O194": 2.31, "Al150–O250": 3.38, "Al176–O207": 2.74}}, {"eV_higher": 0.66, "net_spin_moment_mu_B": 0, "new_bonds_angstrom": {"Zn52–N254": 1.99, "Zn53–N254": 1.98, "Zn61–O206": 2.04, "Zn61–N254": 1.98, "Al150–O224": 1.83, "O194–N254": 1.58, "O250–H255": 0.97}, "broken_bonds_angstrom": {"Zn61–O194": 2.33, "Al150–O250": 3.22, "Al176–O207": 2.7}}, {"eV_higher": 0.76, "net_spin_moment_mu_B": 0, "new_bonds_angstrom": {"Zn47–N254": 1.95, "Zn52–N254": 1.95, "Zn53–N254": 1.94, "Zn61–O206": 2.21, "Zn61–N254": 2.28, "Al150–O224": 1.85, "O250–H255": 0.98}, "broken_bonds_angstrom": {"Al150–O250": 3.2, "Al176–O207": 2.71}}, {"eV_higher": 1.0, "net_spin_moment_mu_B": 0, "new_bonds_angstrom": {"Zn47–N254": 1.95, "Zn52–N254": 1.89, "Zn61–O206": 2.07, "O96–H255": 1.0, "Al148–O221": 2.04, "Al150–O224": 1.84, "Al170–O185": 2.05, "Al178–O215": 2.03, "O250–N254": 1.58}, "broken_bonds_angstrom": {"Zn52–O96": 2.95, "Al140–O215": 2.71, "Al150–O250": 3.53, "Al159–O185": 2.64}}, {"eV_higher": 1.09, "net_spin_moment_mu_B": 0, "new_bonds_angstrom": {"Zn47–N254": 1.91, "Zn52–N254": 1.94, "Zn53–N254": 1.93, "Zn61–N254": 2.04, "O83–H255": 0.99, "Al150–O224": 1.83}, "broken_bonds_angstrom": {"Zn55–O83": 3.04, "Al150–O250": 3.3, "Al176–O207": 2.71}}, {"eV_higher": 1.73, "net_spin_moment_mu_B": 0, "new_bonds_angstrom": {"Zn47–N254": 1.86, "Zn52–N254": 1.95, "Zn53–N254": 1.99, "Zn61–N254": 2.04, "O83–H255": 0.97}, "broken_bonds_angstrom": {"Zn47–O83": 2.89}}]}, "charge +1": {"r²SCAN": [{"eV_higher": 0.07, "net_spin_moment_mu_B": 1, "new_bonds_angstrom": {"Zn47–N254": 1.95, "Zn52–N254": 1.95, "Zn53–N254": 1.94, "Zn61–O206": 2.07, "Al150–O224": 1.83, "O250–H255": 0.99}, "broken_bonds_angstrom": {"Al150–O250": 3.28, "Al176–O207": 2.74}}, {"eV_higher": 0.17, "net_spin_moment_mu_B": 1, "new_bonds_angstrom": {"Zn47–N254": 2.0, "Zn52–N254": 2.01, "Zn53–N254": 2.01, "Zn61–O206": 2.04, "Al150–O224": 1.83, "N254–H255": 1.06}, "broken_bonds_angstrom": {"Al150–O250": 3.21, "Al176–O207": 2.77}}, {"eV_higher": 0.59, "net_spin_moment_mu_B": 1, "new_bonds_angstrom": {"Zn47–N254": 1.92, "Zn52–N254": 1.94, "Zn53–N254": 1.93, "Zn61–N254": 2.11, "O83–H255": 0.99, "Al150–O224": 1.83}, "broken_bonds_angstrom": {"Zn55–O83": 2.99, "Al150–O250": 3.3, "Al176–O207": 2.72}}, {"eV_higher": 0.67, "net_spin_moment_mu_B": 1, "new_bonds_angstrom": {"Zn47–N254": 1.97, "Zn52–O98": 2.3, "Zn53–N254": 1.97, "Zn61–N254": 2.07, "N254–H255": 1.02}}, {"eV_higher": 0.88, "net_spin_moment_mu_B": 1, "new_bonds_angstrom": {"Zn47–N254": 1.94, "Zn52–N254": 1.95, "Zn53–N254": 1.93, "Zn61–O206": 2.18, "Zn61–N254": 2.25, "O81–H255": 0.97, "Al178–O215": 2.01}, "broken_bonds_angstrom": {"Zn53–O81": 3.09, "Al140–O215": 2.76}}, {"eV_higher": 0.94, "net_spin_moment_mu_B": 1, "new_bonds_angstrom": {"Zn47–N254": 1.98, "Zn52–N254": 1.98, "Zn53–N254": 1.98, "Zn61–O206": 2.19, "Zn61–N254": 2.15, "O194–H255": 1.0}}, {"eV_higher": 1.05, "net_spin_moment_mu_B": 1, "new_bonds_angstrom": {"Zn47–N254": 1.95, "Zn52–N254": 1.9, "Zn53–N254": 2.0, "Zn61–O206": 2.26, "Zn61–N254": 2.27, "O96–H255": 0.97}, "broken_bonds_angstrom": {"Zn52–O96": 2.96}}]}, "charge 0": {"HSE06": [{"eV_higher": 0.06, "net_spin_moment_mu_B": 0, "new_bonds_angstrom": {"Zn47–N254": 2.03, "Zn52–N254": 2.01, "Zn53–N254": 2.03, "Zn61–N254": 2.04, "N254–H255": 1.02}}], "r²SCAN": [{"eV_higher": 0.08, "net_spin_moment_mu_B": 0, "new_bonds_angstrom": {"Zn47–N254": 2.02, "Zn52–N254": 2.01, "Zn53–N254": 2.03, "Zn61–N254": 2.04, "N254–H255": 1.02}}, {"eV_higher": 0.18, "net_spin_moment_mu_B": 0, "new_bonds_angstrom": {"Zn47–N254": 1.95, "Zn52–N254": 1.94, "Zn53–N254": 1.94, "Zn61–O206": 2.07, "Zn61–H255": 1.88, "N254–H255": 1.01}}, {"eV_higher": 0.46, "net_spin_moment_mu_B": 0, "new_bonds_angstrom": {"Zn47–N254": 1.92, "Zn52–N254": 1.92, "Zn53–N254": 1.92, "Zn61–N254": 1.95, "Al150–O224": 1.86, "O250–H255": 0.98}, "broken_bonds_angstrom": {"Al150–O250": 3.17, "Al176–O207": 2.75}}, {"eV_higher": 0.69, "net_spin_moment_mu_B": 0, "new_bonds_angstrom": {"Zn47–N254": 1.92, "Zn52–N254": 1.91, "Zn53–N254": 1.91, "Zn61–N254": 1.86, "O194–H255": 1.03}}, {"eV_higher": 0.93, "net_spin_moment_mu_B": 0, "new_bonds_angstrom": {"Zn47–N254": 1.92, "Zn52–N254": 1.93, "Zn53–N254": 1.9, "Zn61–N254": 1.98, "O81–H255": 0.99}, "broken_bonds_angstrom": {"Zn53–O81": 2.83}}, {"eV_higher": 1.11, "net_spin_moment_mu_B": 0, "new_bonds_angstrom": {"Zn47–N254": 1.92, "Zn52–N254": 1.89, "Zn53–N254": 1.96, "Zn61–N254": 1.96, "O96–H255": 0.99}, "broken_bonds_angstrom": {"Zn52–O96": 2.84}}, {"eV_higher": 1.4, "net_spin_moment_mu_B": 0, "new_bonds_angstrom": {"Zn47–N254": 1.9, "Zn52–N254": 1.93, "Zn53–N254": 1.88, "Zn57–O218": 2.28, "Zn61–N254": 1.92, "O99–H255": 0.98}, "broken_bonds_angstrom": {"Zn53–O99": 2.51}}]}}, "charges_tried_and_not_held_with_the_passivant": {"r²SCAN": {"+4": "a hole lay in the stack's own filled states, wholly or in part"}}, "run_times": ["r²SCAN relaxation in our DFT code, 25 runs (253 to 254 atoms): 65 to 318 s each on 16 vCPUs (AMD EPYC, AMD EPYC 9755, Intel Xeon).", "search of the defect's forms with the learned potential PET-MAD, 6 runs (253 to 254 atoms): 134 to 363 s each on 16 vCPUs (AMD EPYC, Intel Xeon).", "r²SCAN single point with a search for lower states in our DFT code, 4 runs (253 to 254 atoms): 106 to 646 s each on 16 vCPUs (AMD EPYC, Intel Xeon).", "r²SCAN rough single points on the proposed forms in our DFT code, 13 runs (253 to 254 atoms): 87 to 199 s each on 16 vCPUs (AMD EPYC, AMD EPYC 9755, AMD EPYC 9R45, Intel Xeon, Intel Xeon 6975P-C).", "r²SCAN relaxation in our DFT code, 132 runs (253 to 254 atoms): 10 to 47 s each on one H100.", "relaxations with a learned potential, and not DFT, 23 runs (253 to 254 atoms): 4 to 22 s each on one shared H100.", "r²SCAN single point with a search for lower states in our DFT code, 13 runs (253 to 254 atoms): 11 to 29 s each on one H100.", "HSE06 relaxation in our DFT code, 6 runs (253 to 254 atoms): 237 to 936 s each on 16 vCPUs (AMD EPYC, Intel Xeon, Intel Xeon 6975P-C).", "HSE06 single point with a search for lower states in our DFT code (253 atoms): 45 s on one H200.", "HSE06 relaxation in our DFT code, 33 runs (253 to 254 atoms): 14 to 85 s each on one H100.", "HSE06 single point with a search for lower states in our DFT code, 20 runs (253 to 254 atoms): 33 to 117 s each on one H100.", "HISS single point with a search for lower states in our DFT code, 14 runs (253 to 254 atoms): 47 to 146 s each on one H100.", "HISS single point with a search for lower states in our DFT code (253 atoms): 56 s on one H200.", "TASK single point with a search for lower states in our DFT code, 14 runs (253 to 254 atoms): 11 to 30 s each on one H100.", "TASK single point with a search for lower states in our DFT code (253 atoms): 144 s on 16 vCPUs (AMD EPYC).", "r²SCAN displacements of hydrogen in our DFT code (254 atoms): 608 s on 16 vCPUs (AMD EPYC 9755).", "HSE06 single point with a search for lower states in our DFT code, 3 runs (254 atoms): 649 to 1,034 s each on 32 vCPUs (AMD EPYC, AMD EPYC 9755)."]}